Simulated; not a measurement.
{"formula": "NiHf2S4", "space_group": "C2/m", "property": "band gap", "method": {"name": "HSE06, without phonons or spin–orbit coupling", "program": "dft", "known_error": "In our tests HSE06 left no gap in two magnets that are measured to have one of about 1 eV or more."}, "notes": ["The calculation keeps the crystal's symmetry, so it could miss a gap that needs orbitals or charges to order, or atoms to pair.", "The remaining notes are on the crystal's structure and ground state.", "Without a U, r²SCAN can turn an insulating sulfide or selenide with moments into a metal, as r²SCAN did GaV₄S₈ in our tests, though most such metals had no gap in HSE06 either.", "r²SCAN can give a metal moments that are too large, or that the real one lacks, and can choose the wrong order."], "caution": "Some of these results are doubtful; see the notes after them.", "structure": {"cell": {"a": 13.032, "b": 3.552, "c": 6.149, "beta": 117.52}, "sites": [["Ni", "2a", 0, 0, 0], ["Hf", "4i", 0.2581, 0, 0.2557], ["S", "4i", 0.1173, 0, 0.7964], ["S", "4i", 0.3796, 0, 0.7177]], "relaxed_in": "r²SCAN", "starting_structure": "a calculated one from the Alexandria database"}, "values": {"band_gap_eV": 0.0, "sizes_of_the_largest_moments_within_atomic_spheres_μB": {"Ni": 0.92}}, "ground_state": {"method": "r²SCAN", "program": "dft", "energy_above_hull_meV_per_atom": 106, "band_gap_eV": 0.0, "band_gap_with_spin_orbit_eV": 0.0, "magnetic_order": "antiferromagnetic"}, "notes_on_the_results": {"notes": ["HSE06's state is the lower of two that were found with the d or f orbitals filled differently, by 8 meV per atom.", "The remaining notes are on the crystal's structure and ground state.", "Another structure of this formula, one built by analogy with a form of NiZr₂S₄, in space group Cm, lies 93 meV per atom below the crystal."]}, "run_times": {"this_property": ["HSE06 single point with band energies (14 atoms, 80 k-points, bands at 8 k-points, spin-polarised): 2.5 min on 16 vCPUs (Intel Xeon).", "HSE06 single point with band energies (14 atoms, 80 k-points, bands at 8 k-points, spin-polarised): 1.8 min on 32 vCPUs (Intel Xeon).", "PBEsol+U single point, 2 runs (14 atoms, 15 k-points, spin-polarised): 12 to 14 s each on 4 vCPUs (Intel Xeon).", "PBEsol+U search for the lowest filling of the orbitals (14 atoms, 15 k-points, spin-polarised, light settings): 3.9 min on 4 vCPUs (Intel Xeon).", "Together these used 1.9 vCPU-hours."]}}